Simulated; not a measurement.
{"formula": "BiO(IO3)", "space_group": "Pca2_1", "property": "the band gap in LAK, TASK, mTASK or HLE17, semilocal stand-ins for a hybrid", "method": {"name": "a meta-GGA made for gaps, starting from the crystal as relaxed in r²SCAN+rVV10", "program": "VASP 6.6.1", "settings": {"functional": "TASK"}, "run_in": "TASK", "in_general": "Each meta-GGA is self-consistent on the ground state's structure and magnetic order, without spin–orbit coupling. Against measured gaps, our mean signed errors for s–p semiconductors and for insulators over 4.5 eV were: TASK +0.1 and −0.5 eV, mTASK +0.4 and +0.5, LAK −0.2 and −2.4, HLE17 −0.3 and −1.7, and r²SCAN −0.6 and −2.5. All were low for oxides with empty d shells, and TASK averaged −0.7 in oxides and fluorides. VASP gives the levels, and our own scripts find the band edges. Any check in GPAW calls Libxc through a wrapper of our own for LAK and HLE17, and makes some of its PAW files afresh.", "caveats": ["With Tl, Pb or Bi, TASK's gaps lay 0.9 eV over the measured ones on average in our 15 tests, partly for want of spin–orbit coupling."]}, "notes": ["With Tl, Pb or Bi, TASK's gaps lay 0.9 eV over the measured ones on average in our 15 tests, partly for want of spin–orbit coupling."], "values": {"band_gap_in_TASK_in_eV": 3.47, "excess_of_the_least_direct_gap_over_the_band_gap_in_TASK_in_eV": 0.22}, "structure": {"cell": {"a": 5.621, "b": 11.016, "c": 5.702}, "sites": [["Bi", "4a", 0.016, 0.1102, 0], ["I", "4a", 0.0021, 0.368, 0.4776], ["O", "4a", 0.1177, 0.2189, 0.3859], ["O", "4a", 0.1531, 0.7017, 0.227], ["O", "4a", 0.2398, 0.001, 0.7359], ["O", "4a", 0.2418, 0.4315, 0.1342]], "relaxed_in": "r²SCAN+rVV10", "starting_structure": "a measured one from the Crystallography Open Database"}, "notes_on_the_results": {"notes": ["Band gap in TASK, by VASP, on the structure that r²SCAN+rVV10 gave: 3.47 eV, indirect, from a point near k = (0.4, 0.45, 0) to the zone-boundary point k = (0, 0.5, 0). The least direct gap is 3.69 eV, at a point near k = (0.06, 0.5, 0). Here k is in the reciprocal axes of the conventional cell.", "Band gap in r²SCAN+rVV10 itself, by our DFT code in the ground state: 2.77 eV, indirect, from a point near k = (0.41, 0.49, 0) to the zone-boundary point k = (0, 0.5, 0)."]}, "run_times": {"this_calculation": ["VASP, TASK ground state and band-edge search (24 atoms, 24 k-points): 23 min on 16 vCPUs (AMD EPYC)."]}}